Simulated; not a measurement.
{"formula": "WMn2P12", "space_group": "C2/c", "property": "relaxed structure and formation energy", "method": {"name": "r²SCAN", "program": "dft", "known_error": "On compounds other than oxides and halides in our tests, it missed measured formation enthalpies by 0.06 eV per atom and volumes by 1.6% on average. Its competing phases and elements may have used one too. Put on one zero, their energies agreed within 0.13 meV per atom in nine of ten, but about one magnetic run in fifty ended in another state."}, "notes": ["A learned potential took the relaxation's first steps, and DFT finished it. No distortion of lower symmetry was looked for, except any that an order of spins or orbitals brings, so the crystal may be unstable against one.", "The values with spin–orbit coupling rest on a further run, with no atom moved. All the others leave it out.", "The hull is built from a list of measured and predicted phases of these elements, in the same method. Most of those were relaxed by a learned potential and then loosely by DFT, which in a few left the potential's cell as it was.", "In our tests the cohesive energies of 22 transition metals missed by 0.4 eV per atom on average, and a compound carries its elements' errors in proportion.", "A label such as P1 counts that element's sites, in the structure's order.", "Our list of phases has no other structure of this formula, so none was compared."], "caution": "Some of these results are doubtful; see the notes after them.", "structure": {"cell": {"a": 15.976, "b": 5.715, "c": 10.56, "beta": 115.95}, "sites": [["W", "4e", 0, 0.1957, 0.25], ["Mn", "8f", 0.1805, 0.3091, 0.0457], ["P", "8f", 0.0332, 0.4557, 0.9261], ["P", "8f", 0.0617, 0.1403, 0.6669], ["P", "8f", 0.1162, 0.0525, 0.5037], ["P", "8f", 0.1528, 0.3248, 0.241], ["P", "8f", 0.1783, 0.3239, 0.8366], ["P", "8f", 0.2271, 0.3233, 0.5752]], "relaxed_in": "r²SCAN", "before_relaxation": {"source": "a calculated one from the Materials Project", "space_group": "C2/c", "cell": {"a": 15.961, "b": 5.709, "c": 10.547, "beta": 115.96}, "sites": [["W", "4e", 0, 0.1954, 0.25], ["Mn", "8f", 0.1805, 0.3091, 0.046], ["P", "8f", 0.0331, 0.4553, 0.9263], ["P", "8f", 0.0619, 0.141, 0.6669], ["P", "8f", 0.1165, 0.0527, 0.504], ["P", "8f", 0.1532, 0.3249, 0.2414], ["P", "8f", 0.1782, 0.3243, 0.8365], ["P", "8f", 0.2272, 0.323, 0.5751]]}}, "values": {"formation_energy_eV_per_atom": -0.324, "energy_above_hull_meV_per_atom": 5, "cohesive_energy_eV_per_atom": 3.99, "band_gap_eV": 0.12, "gap_is_direct": false, "least_direct_gap_eV": 0.48, "density_g_per_cm3": 5.1, "volume_Å3_per_atom": 14.45, "magnetic_order": "none", "formation_energy_with_spin_orbit_eV_per_atom": -0.319, "band_gap_with_spin_orbit_eV": 0.1, "least_direct_gap_with_spin_orbit_eV": 0.47, "dimensions_of_bonding": 3, "is_polar": false, "nearest_neighbours_Å": {"Mn–P": 2.18, "P–P": 2.18, "W–P": 2.49}, "neighbours": {"W": "8 P at 2.49 to 2.63 Å [WP₈ square antiprism]", "Mn": "6 P at 2.18 to 2.29 Å and 1 Mn at 2.86 Å [MnP₆ octahedron, angles 83 to 98°]", "P1, P3 and P4": "2 P at 2.20 to 2.30 Å, 1 Mn at 2.26 to 2.29 Å and 1 W at 2.59 to 2.63 Å", "P2": "3 P (1 at 2.21, 1 at 2.28 and 1 at 2.30 Å) and 1 W at 2.49 Å", "P5": "2 Mn at 2.18 and 2.20 Å and 2 P at 2.20 and 2.21 Å", "P6": "3 P (1 at 2.18, 1 at 2.21 and 1 at 2.22 Å) and 1 Mn at 2.21 Å"}, "lowest_mixture_of_other_formulas": [{"formula": "MnP4", "space_group": "P-1", "share_of_atoms": 0.667, "formation_energy_eV_per_atom": -0.347, "structure_is_from": "the Materials Project"}, {"formula": "WP4", "space_group": "C2/c", "share_of_atoms": 0.333, "formation_energy_eV_per_atom": -0.294, "structure_is_by_analogy": true}], "energy_above_that_mixture_meV_per_atom": 5}, "notes_on_the_results": {"notes": ["With a gap as narrow as this crystal's, r²SCAN can put the wrong valley lowest, as it does in Ge.", "The formation energy is relative to bcc W, antiferromagnetic δ-Mn (lower in r²SCAN than its usual form) and black P (measured enthalpies start from red P or else from white P, which lies higher).", "The relaxed crystal is itself among the listed phases, one from the Materials Project, and the Materials Project or the COD lists a sample in its space group.", "No lower state came from starting with parallel or opposed spins.", "The band gap is indirect, from Γ to the zone-boundary point k = (0.5, 0.5, −0.5). The least direct gap lies at a point near k = (0.63, 0.42, 0.23). Here k is in the reciprocal axes of the conventional cell.", "In r²SCAN, a gap as narrow as this crystal's is often half the real one, or less."]}, "run_times": {"relaxation_and_ground_state": ["The learned potential PET-OMat, first guess at the structure, which DFT may not use (30 atoms): 11 s on 4 vCPUs (AMD EPYC).", "r²SCAN single point, 21 runs: from 5 s (30 atoms, 50 k-points, light settings) to 97 s (60 atoms, 60 k-points, spin-polarised, light settings) on 16 vCPUs (AMD EPYC), summing to 9.1 min.", "r²SCAN single point (30 atoms, 36 k-points): 13 s on 4 vCPUs (AMD EPYC).", "r²SCAN relaxation, 5 runs (30 atoms): from 18 s (50 k-points, 8 steps) to 3.8 min (100 k-points, spin-polarised, 13 steps) on 16 vCPUs (AMD EPYC), summing to 11 min.", "r²SCAN single point with band energies, 3 runs (30 atoms, 60 k-points): from 11 s (bands at 15 k-points) to 23 s (bands at 103 k-points) on 16 vCPUs (AMD EPYC), summing to 46 s.", "r²SCAN+SOC single point with band energies (30 atoms, 36 k-points, bands at 12 k-points): 26 s on 16 vCPUs (AMD EPYC).", "Together these used 5.7 vCPU-hours."]}}